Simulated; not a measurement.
{"formula": "RbAc(SO4)2", "space_group": "P-1", "property": "electric field gradients and quadrupole couplings", "method": {"name": "r²SCAN", "program": "dft", "known_error": "In our tests on 74 crystals, 83 quadrupole couplings of various elements lay typically 10% from the measured ones, and within 25% four times in five, though small ones can be far off."}, "notes": ["The gradients are for atoms at rest. Vzz is the tensor's principal value of largest size. A coupling is the size of eQVzz/h, for the isotope's tabulated quadrupole moment Q (Stone, IAEA, INDC(NDS)-0833, 2021). A site's number counts its element's sites in the structure's order.", "We haven't compared a gradient at Ac with measurement, so the known error doesn't cover it.", "The values leave out spin–orbit coupling.", "The remaining notes are on the crystal's structure and ground state.", "The gap in r²SCAN is typically 20 to 30% too narrow, by our tests."], "caution": "Some of these results are doubtful; see the notes after them.", "structure": {"cell": {"a": 5.526, "b": 7.245, "c": 8.807, "alpha": 85.88, "beta": 88.34, "gamma": 89.47}, "sites": [["Rb", "2i", 0.248, 0.1546, 0.3175], ["Ac", "2i", 0.1961, 0.3256, 0.802], ["S", "2i", 0.2616, 0.6751, 0.4282], ["S", "2i", 0.2694, 0.8069, 0.9521], ["O", "2i", 0.0447, 0.7985, 0.4183], ["O", "2i", 0.1013, 0.6557, 0.9163], ["O", "2i", 0.1744, 0.8802, 0.0942], ["O", "2i", 0.2435, 0.5469, 0.3047], ["O", "2i", 0.2647, 0.5776, 0.5804], ["O", "2i", 0.2803, 0.952, 0.8267], ["O", "2i", 0.4843, 0.7863, 0.4009], ["O", "2i", 0.4859, 0.2751, 0.0254]], "relaxed_in": "r²SCAN", "starting_structure": "a guess, made by putting other elements into another crystal's structure, and relaxing or resizing it with learned potentials"}, "values": {"sites": {"Rb": {"Vzz_1e21_V_per_m2": 3.79, "asymmetry": 0.33, "Vzz_axis": "at 80° to its shortest bond (to O)", "isotope": "87Rb", "quadrupole_coupling_size_MHz": 12.2, "highest_NQR_line_MHz": 6.23}, "Ac": {"Vzz_1e21_V_per_m2": -13.9, "asymmetry": 0.76}, "S1": {"Vzz_1e21_V_per_m2": 0.51, "asymmetry": 0.34, "isotope": "33S", "quadrupole_coupling_size_MHz": 0.859, "highest_NQR_line_MHz": 0.438}, "S2": {"Vzz_1e21_V_per_m2": 1.17, "asymmetry": 0.9, "isotope": "33S", "quadrupole_coupling_size_MHz": 1.96, "highest_NQR_line_MHz": 1.1}, "O1": {"Vzz_1e21_V_per_m2": 13.1, "asymmetry": 0.14, "isotope": "17O", "quadrupole_coupling_size_MHz": 8.11, "highest_NQR_line_MHz": 2.42}, "O2": {"Vzz_1e21_V_per_m2": 13.3, "asymmetry": 0.14, "isotope": "17O", "quadrupole_coupling_size_MHz": 8.22, "highest_NQR_line_MHz": 2.46}, "O3": {"Vzz_1e21_V_per_m2": 13.0, "asymmetry": 0.15, "isotope": "17O", "quadrupole_coupling_size_MHz": 8.06, "highest_NQR_line_MHz": 2.41}, "O4": {"Vzz_1e21_V_per_m2": 13.1, "asymmetry": 0.15, "isotope": "17O", "quadrupole_coupling_size_MHz": 8.1, "highest_NQR_line_MHz": 2.42}, "O5": {"Vzz_1e21_V_per_m2": 13.8, "asymmetry": 0.09, "isotope": "17O", "quadrupole_coupling_size_MHz": 8.52, "highest_NQR_line_MHz": 2.55}, "O6": {"Vzz_1e21_V_per_m2": 13.4, "asymmetry": 0.12, "isotope": "17O", "quadrupole_coupling_size_MHz": 8.31, "highest_NQR_line_MHz": 2.49}, "O7": {"Vzz_1e21_V_per_m2": 13.3, "asymmetry": 0.15, "isotope": "17O", "quadrupole_coupling_size_MHz": 8.21, "highest_NQR_line_MHz": 2.45}, "O8": {"Vzz_1e21_V_per_m2": 13.5, "asymmetry": 0.1, "isotope": "17O", "quadrupole_coupling_size_MHz": 8.35, "highest_NQR_line_MHz": 2.5}}}, "ground_state": {"method": "r²SCAN", "program": "dft", "energy_above_hull_meV_per_atom": 0, "magnetic_order": "none"}, "notes_on_the_results": {"notes": ["Where the asymmetry is near 1, Vzz's sign and axis say little.", "The remaining notes are on the crystal's structure and ground state.", "Learned potentials relaxed some other structures of this formula and put them higher, and DFT didn't calculate them, so one may still be lower."]}, "run_times": {"this_property": ["r²SCAN single point with electric field gradients (24 atoms, 120 k-points): 13 s on 16 vCPUs (AMD EPYC)."]}}